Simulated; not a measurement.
{"formula": "Cu2HgSiTe2S2", "space_group": "C2", "property": "dielectric response", "method": {"name": "r²SCAN perturbation theory, at 0 K", "program": "dft", "known_error": "In our tests against measurements, in r²SCAN, electronic permittivities over 5, in transition metals' compounds, were typically 16% too high (12 crystals), and static ones under 20 in those compounds were 13% off (10, mostly measured at room temperature)."}, "notes": ["In our tests on crystals that have gaps under 1.5 eV and no Pb or Bi, the electronic permittivity was up to 40% off.", "Our six compounds of Cu had electronic permittivities 15 to 38% too high.", "The indices and the reflectance, at normal incidence, hold well below the gap and above the vibrations, and the polarisability is by Clausius and Mossotti's relation. A single permittivity is a mean over directions, and the single index and the reflectance follow from the mean electronic permittivity. The principal indices are listed lowest first, and the birefringence is their spread.", "Tensors have x along a and y in the plane of a and b, and a Born tensor is that of the atom at its site's listed position, with a row for each direction of the field.", "The listed frequencies are harmonic, at Γ and transverse, with each degenerate set given once. Stability away from Γ wasn't calculated.", "The static permittivity is for a cell that keeps its shape, so it leaves out any part from a piezoelectric strain.", "The values leave out spin–orbit coupling.", "The remaining notes are on the crystal's structure and ground state.", "r²SCAN puts Cu's and Ag's filled d levels too high, so such a compound's gap is typically 0.6 to 1.1 eV too narrow, and can close."], "caution": "Some of these results are doubtful; see the notes after them.", "values": {"static_permittivity": 15.4, "electronic_permittivity": 10.9, "ionic_permittivity": 4.53, "refractive_index": 3.3, "principal_refractive_indices": [3.212, 3.339, 3.356], "birefringence": 0.145, "reflectance_below_the_gap": 0.286, "electronic_polarisability_Å3_per_formula_unit": 34.2, "static_permittivity_tensor": [[13.3, 0, -0.6], [0, 16.6, 0], [-0.6, 0, 16.4]], "electronic_permittivity_tensor": [[10.4, 0, 0.2], [0, 11.3, 0], [0.2, 0, 11.1]], "born_charges_e": [{"site": "Cu", "mean": 0.89, "tensor": [[0.76, 0.18, -0.02], [-0.02, 0.94, 0.12], [-0.1, -0.05, 0.98]]}, {"site": "Hg", "mean": 2.81, "tensor": [[2.49, 0, -0.39], [0, 3.13, 0], [-0.4, 0, 2.82]]}, {"site": "Si", "mean": 2.68, "tensor": [[2.58, 0, -0.08], [0, 2.76, 0], [-0.25, 0, 2.71]]}, {"site": "Te", "mean": -1.33, "tensor": [[-1.12, -0.59, 0.2], [-0.35, -1.33, 0.64], [0.07, 0.48, -1.53]]}, {"site": "S", "mean": -2.31, "tensor": [[-2.17, -0.58, 0.05], [-0.92, -2.55, 0.99], [0.35, 0.84, -2.21]]}], "infrared_active_frequencies_cm-1": [37, 42, 55, 74, 97, 100, 120, 125, 132, 148, 152, 153, 194, 229, 235, 253, 257, 278, 353, 409, 467], "permittivity_that_each_adds": [0.77, 0.57, 0.23, 0.07, 0.05, 0.13, 0.27, 0.49, 0.48, 0.02, 0.03, 0.0, 0.02, 0.16, 0.31, 0.01, 0.0, 0.07, 0.28, 0.33, 0.23], "other_optical_frequencies_cm-1": [], "highest_polar_longitudinal_frequency_cm-1": 483}, "structure": {"cell": {"a": 12.314, "b": 5.816, "c": 5.8, "beta": 116.01}, "sites": [["Cu", "4c", 0.2499, 0, 0.3033], ["Hg", "2a", 0, 0.5007, 0], ["Si", "2b", 0, 0.0482, 0.5], ["Te", "4c", 0.1412, 0.7927, 0.861], ["S", "4c", 0.1261, 0.2376, 0.4032]], "relaxed_in": "r²SCAN", "starting_structure": "a calculated one from the Open Quantum Materials Database"}, "ground_state": {"method": "r²SCAN", "program": "dft", "energy_above_hull_meV_per_atom": 76, "magnetic_order": "none"}, "notes_on_the_results": {"notes": ["The k-mesh may be coarse for the vibrations. It wasn't refined further, since a small error in their forces would change the static permittivity by under 4%.", "The least direct gap is only 0.39 eV in r²SCAN, whose gaps are usually too narrow, so the electronic permittivity and the figures that grow with it may be too large. In our tests r²SCAN's ε∞ was 7% above measurement in GaAs, but 29% in Cu₂O, whose band edge has d states.", "Of the 4.53 that the ions add to the mean permittivity, 0.77 comes from the vibration at 37 cm⁻¹ (kinetic energy 58% Hg, 22% Te and 17% Cu), 0.57 from that at 42 cm⁻¹ (47% Hg, 25% Te and 24% Cu) and 0.49 from that at 125 cm⁻¹ (46% Te, 31% Cu and 20% Hg). The polar vibrations' mean frequency, weighted by what each adds and taken over inverse squares, is 65 cm⁻¹.", "The lowest optical vibration's kinetic energy is 58% Hg, 22% Te and 17% Cu, and the highest one's 62% Si and 37% S."]}, "run_times": {"this_property": ["r²SCAN DFPT Γ-point phonons, permittivity and Born charges with their ground state (8 atoms, 216 k-points, further k-points of its own for the field's response): 2.5 min on 16 vCPUs (AMD EPYC)."]}}